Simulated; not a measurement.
{"step": "N2H4* → NH2NH* + H*", "face": "Rh(100)", "about": "Part of a network of reactions for the thermal atomic layer deposition of Rh on itself. The slab was cut from the crystal at rev-vdW-DF2's lattice (a = 3.811 Å), and is 7.6 Å thick, with its lowest 60% of atoms held. In rev-vdW-DF2 its surface energy is 14% above that of the lowest face that was tried, (111). In rev-vdW-DF2's tests of this slab with Cl, CO and an adatom, a finer k-mesh than the energies' moved an energy of adsorption by up to 0.01 eV (0.6%), a wider cell (where the site was the same) by 0.007 eV (0.4%), and more held layers by 0.02 eV (1.1%), where the percentages are of those energies' mean size.", "method": "Plane-wave PAW DFT in our DFT code. rev-vdW-DF2 made the structures and vibrations, from starts that learned potentials proposed, and r²SCAN+rVV10, optB88-vdW and RPBE are single points on those structures. optB88-vdW is close kin to rev-vdW-DF2, so their agreement shows little, and RPBE has no dispersion, so it binds large fragments too weakly. A star marks what is adsorbed. Each fragment is alone in its cell on a clean face, where a film that grows is crowded and rough. Energies are electronic, with no zero-point energy unless they say so. The slab is Rh80, with its lowest 48 atoms held, in a cell of 1.16 nm² by 25 Å, with a dipole correction. Its k-mesh is 2×2 shifted for structures and 3×3 for energies, which are extrapolated from a Gaussian smearing of 0.2 eV. Each energy had a search for lower electronic states. rev-vdW-DF2's also tested for a magnet, and the other methods have spin only where it found one. Wavenumbers are with the slab held still, so by the reduced mass the stretch of a bond to one of its atoms is too low, by up to about half where that atom is much the lighter. Reactants and products are each at their lowest found, and apart, from runs that aren't among those timed here. Free molecules and solids were relaxed in rev-vdW-DF2 too, in cells and meshes of their own, and each method has one cutoff for them and the slab. Atoms count as bonded within 1.22 times the sum of their covalent radii plus 0.1 Å, and hollows of different stacking aren't told apart.", "search": "The learned potential PET-MAD began 18 scans and 40 guesses with the bonds half made, and refined the lowest, which it also tried at 24 other places. Another learned potential climbed from 32 copies of the lowest tops. DFT tried 2 of the lowest paths, and a lower one may exist. Moves between sites and conformers are taken to be faster than the step. One calculator jumped between all these structures, which is the likely cause of any warning on its trajectory's energy.", "known_errors": ["Against 15 barriers of small molecules on Ru, Rh, Ir and NiAl, derived from measurements (three are those of functionals that match molecular beams, one of them RPBE), the mean absolute error was 0.41 eV (46% of the mean size) in rev-vdW-DF2, 0.50 (55%) in r²SCAN+rVV10, 0.35 (39%) in optB88-vdW and 0.16 (18%) in RPBE. On average rev-vdW-DF2 put the 7 from the gas 0.56 eV (77%) too low, the 5 splittings on the surface 0.29 eV (31%) too low and the 3 recombinations 0.28 eV (22%) too high. In rev-vdW-DF2, 29 differences between them of over 0.2 eV (0.87 on average) were 58% off, and 86% had the right sign. So rev-vdW-DF2 missed our pass mark (0.2 eV and 25%, with differences under 50% off and 85% right in sign). RPBE met it. Trends between faces are barely tested. No measured case had a halogen, a precursor or a large ligand, or was on Mo or a silicide.", "A random 162 steps were searched again on PET-MAD alone, about three times as hard and from another seed. In rev-vdW-DF2 its top was over 0.1 eV lower (about 14% of a typical barrier) in 24, and that much higher in 11. Only 10 of the lower ones were converged saddles that lead to the products, and those were at most 0.5 eV lower.", "As a test of the program alone, VASP made r²SCAN+rVV10 single points on the same structures for 1099 steps of smaller fragments without spin. Its barriers differed from our DFT code's by a mean 0.004 eV (0.6% of their mean size), and by at most 0.03."], "outcome": "The top is a saddle that was converged on DFT's forces, with a negative curvature along its mode. DFT relaxations from its two sides gave the structures before and after it. Those could stop at 0.05 eV/Å, so either may be a shelf and no true minimum.", "top_above_the_reactants_eV": {"rev-vdW-DF2": 0.78, "r²SCAN+rVV10": 0.8, "optB88-vdW": 0.82, "RPBE": 0.87, "range": "0.09 eV, 11% of their mean size (0.04 eV without RPBE)"}, "top_above_the_free_molecule_eV": {"rev-vdW-DF2": -0.9, "r²SCAN+rVV10": -1.09, "optB88-vdW": -0.83, "RPBE": 0.11, "range": "1.20 eV, 164% of their mean size (0.26 eV without RPBE)", "signs": "differ, but only by RPBE's"}, "reaction_energy_eV": {"rev-vdW-DF2": -0.39, "r²SCAN+rVV10": -0.5, "optB88-vdW": -0.36, "RPBE": -0.23, "range": "0.27 eV, 73% of their mean size (0.14 eV without RPBE)", "signs": "agree"}, "rates": {"about": "By transition-state theory, at kT/h over the highest in free energy of the top and the two sides, with no tunnelling, diffusion or count of equivalent paths. Where two fragments meet, a constant is per site, and is to be multiplied by both coverages. The adsorbate's atoms vibrate harmonically on a rigid slab, with imaginary modes and those under 50 cm⁻¹ raised to that, which understates the entropy of what is loosely bound.", "°C": [200, 300, 400], "forward": {"rev-vdW-DF2_zero_point_change_to_the_top_eV": -0.23, "rev-vdW-DF2_prefactor_over_the_top_at_300_°C_per_s": "5.2e+12", "log10_rate_constant_per_s": {"rev-vdW-DF2": [6.8, 7.9, 8.7], "r²SCAN+rVV10": [6.6, 7.7, 8.5], "optB88-vdW": [6.4, 7.5, 8.4], "RPBE": [5.8, 7.1, 8.0], "range": [1.0, 0.8, 0.7], "range_without_RPBE": [0.4, 0.4, 0.3]}}, "backward": {"rev-vdW-DF2_zero_point_change_to_the_top_eV": -0.06, "rev-vdW-DF2_prefactor_over_the_top_at_300_°C_per_s": "1.4e+13", "log10_rate_constant_per_s": {"rev-vdW-DF2": [1.3, 3.5, 4.9], "r²SCAN+rVV10": [-0.1, 2.3, 3.9], "optB88-vdW": [1.2, 3.3, 4.8], "RPBE": [2.0, 4.0, 5.4], "range": [2.1, 1.7, 1.5], "range_without_RPBE": [1.4, 1.2, 1.0]}}, "from_the_gas": {"about": "Of an ideal gas that is trapped at every collision, and then either leaves or takes this step, on 15 sites a nm².", "collisions_per_site_and_s_at_10_Pa": [14000.0, 13000.0, 12000.0], "log10_chance_per_collision": {"rev-vdW-DF2": [0.0, 0.0, 0.0], "r²SCAN+rVV10": [0.0, 0.0, 0.0], "optB88-vdW": [0.0, 0.0, 0.0], "RPBE": [-4.1, -4.0, -3.9], "range": [4.1, 4.0, 3.9], "range_without_RPBE": [0.0, 0.0, 0.0]}}}, "in_rev-vdW-DF2": {"apart": {"N2H4*": "N to 1 Rh (×2)", "H*": "H to 2 Rh", "NH2NH*": "N to 2 Rh; N to 1 Rh"}, "along_the_path": {"before": {"eV_against_the_top_on_the_structures_mesh": -0.77, "parting_N1–H3_Å": 1.03, "bonded": "N to 1 Rh (×2)"}, "top": {"eV_against_the_top_on_the_structures_mesh": 0.0, "parting_N1–H3_Å": 1.52, "bonded": "N to 1 Rh (×2); H to 2 Rh"}, "after": {"eV_against_the_top_on_the_structures_mesh": -1.11, "parting_N1–H3_Å": 3.04, "bonded": "N to 2 Rh; H to 2 Rh; N to 1 Rh"}}, "at_the_top": {"bonds_to_the_slab_Å": {"N1–Rh(s)": [2.06], "H3–Rh(s)": [1.84, 1.99], "N4–Rh(s)": [2.13]}, "own_bonds_Å": {"N1–H2": 1.03, "N1–N4": 1.44, "N4–H5": 1.03, "N4–H6": 1.03}, "bader_charge_e": -0.06, "bader_charges_e": {"N1": -0.62, "H2": 0.37, "H3": 0.07, "N4": -0.66, "H5": 0.39, "H6": 0.39}, "work_function_eV": {"clean": 5.37, "with_it": 4.42}, "d_band_centre_of_the_bonded_atoms_when_clean_eV": -1.69, "largest_move_of_a_slab_atom_Å": 0.12, "wavenumbers_cm-1": "1157i 118 185 236 363 425 554 593 796 883 1023 1032 1188 1268 1544 3278 3301 3365", "structure_Å": "N1 0.00 0.00 1.83; H2 -0.05 -0.56 2.69; H3 -1.30 0.49 1.21; N4 0.58 1.30 2.06; H5 -0.04 1.90 2.63; H6 1.50 1.21 2.50; Rh(s) 0.81 -0.77 0.09; Rh(s) -1.96 -0.74 0.02; Rh(s) -1.92 1.96 0.01; Rh(s) 0.82 2.05 0.08"}}, "notes": ["No barrier was sought between the gas and its adsorbed state."], "run_times": ["a search for a fragment's poses with the learned potential PET-MAD (86 atoms): 205 s on 16 vCPUs (Intel Xeon).", "a search for a step's saddles with the learned potential PET-MAD (86 atoms): 665 s on 16 vCPUs (AMD EPYC).", "rev-vdW-DF2 search for a saddle and its ends in our DFT code, with the learned potential PET-MAD choosing the steps, 2 runs (86 atoms): 879 to 1,601 s each on 16 vCPUs (Intel Xeon).", "rev-vdW-DF2 relaxation of a slab in our DFT code (80 atoms): 67 s on 16 vCPUs (Intel Xeon).", "rev-vdW-DF2 single point on a slab in our DFT code, with a search for lower electronic states, 3 runs (80 to 86 atoms): 36 to 509 s each on 16 vCPUs (AMD EPYC).", "r²SCAN+rVV10 single point on a slab in our DFT code, with a search for lower electronic states, 2 runs (80 to 86 atoms): 157 to 389 s each on 16 vCPUs (AMD EPYC, Intel Xeon).", "optB88-vdW single point on a slab in our DFT code, with a search for lower electronic states, 2 runs (80 to 86 atoms): 129 to 228 s each on 16 vCPUs (Intel Xeon).", "RPBE single point on a slab in our DFT code, with a search for lower electronic states, 2 runs (80 to 86 atoms): 48 to 153 s each on 16 vCPUs (AMD EPYC, Intel Xeon).", "searches for saddles and their ends with a learned potential, and not DFT (86 atoms): 19 s on one shared H100.", "rev-vdW-DF2 force constants of an adsorbate by finite differences in our DFT code (86 atoms): 1,988 s on 16 vCPUs (Intel Xeon)."]}